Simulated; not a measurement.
{"formula": "NaUO3", "space_group": "R3c", "property": "effective masses", "method": {"name": "r²SCAN+U without spin–orbit coupling or phonons, as the bare bands' conductivity masses, averaged over each edge's carriers at 300 K", "program": "The DFT code and BoltzTraP2 26.3.1"}, "notes": ["A carrier's mass is the harmonic mean over directions.", "The distance to the next band is the least at one k-point, among the states within 0.1 eV of the edge.", "The moments are held in their order, which a real crystal may have lost at 300 K. Another order, even of nearly the same energy, can halve or double a heavy mass.", "Values are capped at 50 mₑ. A heavier mass is only rough, and the interpolation's noise can make it far too light.", "These masses can depend strongly on the U, and with the same U two codes differed by a quarter in one of our tests. Real carriers in such a crystal may hop as small polarons, which are left out.", "In reality an actinide's 5f bands are much changed by spin–orbit coupling and by correlation, which are left out, so the figures for any edge that is made of them are only a rough guide.", "Coordinates of k are in the reciprocal axes of the conventional cell.", "The remaining notes are on the crystal's structure and ground state.", "The ground state's moments on uranium are the spins alone, without the orbital moments that spin–orbit coupling brings. The real moments on uranium, and their order, may be quite different, or they may vanish.", "In our tests on UO₂, CeO₂ and CeF₃, the gap in r²SCAN+U was about 1 to 3 eV too narrow (against the measured gaps in Chen and Kaltsoyannis, J. Phys. Chem. C 126, 11426, 2022; Lukens et al., Chemical Science, 2023; and Itoh et al., Journal of Luminescence, 2009).", "With spin–orbit coupling a gap in r²SCAN+U is usually too narrow, so it needn't be nearer the real one than the gap without.", "r²SCAN+U can choose the wrong magnetic order, or give one to a crystal that really has none."], "caution": "Some of these results are doubtful; see the notes after them.", "structure": {"cell": {"a": 5.804, "c": 14.77}, "sites": [["Na", "6a", 0, 0, 0], ["U", "6a", 0, 0, 0.2288], ["O", "18b", 0.0732, 0.342, 0.3077]], "relaxed_in": "r²SCAN+U (U = 1 eV on uranium)", "starting_structure": "a guess, made by putting other elements into another crystal's structure, and relaxing or resizing it with learned potentials"}, "values": {"electron_mass_mₑ": 3.6, "electron_masses_by_direction_mₑ": {"in the ab plane": 3.9, "along c": 3.1}, "electron_density_of_states_mass_mₑ": 7.3, "effective_density_of_conduction_states_at_300_K_per_cm3": 5e+20, "conduction_bottom_at": "Γ", "distance_to_the_next_conduction_band_of_its_spin_eV": 0.0, "hole_mass_mₑ": "over 50", "hole_masses_by_direction_mₑ": {"in the ab plane": "over 50", "along c": "over 50"}, "hole_density_of_states_mass_mₑ": "over 50", "valence_top_at": "zone-boundary point k = (0, 0, 1.5)", "distance_to_the_next_valence_band_of_its_spin_eV": 1.09}, "ground_state": {"method": "r²SCAN+U", "program": "dft", "energy_above_hull_meV_per_atom": 5, "magnetic_order": "antiferromagnetic"}, "notes_on_the_results": {"notes": ["Holes, whose edge lies at the zone-boundary point k = (0, 0, 1.5): 4700 mₑ in the ab plane and 1200 along c, with a harmonic mean of 2400. Their density-of-states mass, with all bands and valleys, is 57 mₑ. At the edge's own wavevector, the next band of its spin lies 1.51 eV lower. Among the states within 0.1 eV of the edge, that vertical distance falls to about 1.09 eV.", "The remaining notes are on the crystal's structure and ground state.", "The crystal lies 5 meV per atom above another structure of this formula, a measured one (COD 1533800) in space group Pnma."], "on_the_method": {"known_error": "We have no test on magnets or on bands as narrow as its electrons' and holes', whose masses depend strongly on the functional and the U, and whose real carriers often hop as small polarons."}}, "run_times": {"this_property": ["r²SCAN+U single point with band energies, 6 runs (10 atoms, 320 k-points, spin-polarised): from 19 s (bands at 1 k-point) to 84 s (bands at 320 k-points) on 16 vCPUs, summing to 5.7 min.", "BoltzTraP2, band interpolation and Boltzmann transport (10 atoms, 14 bands, 504 irreducible k-points): 10 s on 4 vCPUs (AMD EPYC).", "Together these used 92 vCPU-minutes."]}}